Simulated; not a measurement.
{"formula": "V3Sn", "space_group": "Pm-3n", "property": "relaxed structure and ground state", "method": {"name": "PBE", "program": "VASP 6.6.1", "in_general": "The crystal is relaxed with density functional theory in VASP, a plane-wave PAW code, using PBE, a GGA functional, with spin. DFT starts from a learned potential's guess (PET-MAD or PET-OMat) where that lies near the starting structure, and from the starting structure too where the guess goes far. A few collinear magnetic orders are tried wherever a moment survives, and the relaxation keeps the starting symmetry unless such an order lowers it. All this is at 0 K, for perfectly ordered crystals, without zero-point energy, spin–orbit coupling, a Hubbard U or long-range dispersion forces. VASP gives the energies, forces and stresses, and our own optimiser moves the atoms and the cell, with the stress corrected for the finite cutoff."}, "structure": {"cell": {"a": 4.962}, "sites": [["V", "6c", 0.25, 0, 0.5], ["Sn", "2a", 0, 0, 0]], "relaxed_in": "PBE", "starting_structure": "a measured one from the Crystallography Open Database", "before_relaxation": {"space_group": "Pm-3n", "cell": {"a": 4.97}, "sites": [["V", "6c", 0.25, 0, 0.5], ["Sn", "2a", 0, 0, 0]]}}, "values": {"volume_Å3_per_atom": 15.27, "density_g_per_cm3": 7.38, "formation_energy_eV_per_atom": -0.064, "band_gap_eV": 0.0, "magnetic_order": "none"}, "measured": ["Measured at an unlisted temperature: a = 4.970 Å (Kanematsu, Transactions of the Japan Institute of Metals, 1986; COD 1540204). The relaxed volume is 0.5% smaller."], "notes_on_the_results": {"notes": ["Relaxed V₃Sn: space group Pm-3n, 8 atoms in the primitive cell, 15.27 Å³ per atom, 7.38 g/cm³", "Neighbours: V has 10 V (2 at 2.48 and 8 at 3.04 Å) and 4 Sn at 2.77 Å. Sn has 12 V at 2.77 Å [icosahedron].", "Formation energy: −0.064 eV per atom, from bcc V (space group Im-3m) and grey Sn (space group Fd-3m).", "Magnetism: no moments. No lower state came from starting with parallel or opposed spins. The first, coarse run had moments, which died in the relaxation.", "Band gap (PBE): none, so it is a metal. The density of states at the Fermi level, averaged over about 0.1 eV, is 1.73 per eV per atom."]}, "run_times": {"this_calculation": ["VASP, PBE single point, 6 runs (8 atoms): from 19 s (256 k-points, light settings) to 80 s (256 k-points, spin-polarised, light settings) on 16 vCPUs, summing to 5.3 min.", "VASP, PBE single point, 3 runs (16 atoms, 128 k-points, spin-polarised, light settings): 5.8 to 16 min each on 32 vCPUs (AMD EPYC), summing to 28 min.", "The learned potential PET-OMat, finite-difference Hessian to precondition DFT's relaxation, 2 runs (8 atoms): 9 to 11 s each on 4 vCPUs (AMD EPYC).", "VASP, PBE relaxation, 2 runs (8 atoms, 256 k-points, spin-polarised, 3 steps): 2.2 to 3.0 min each on 16 vCPUs (AMD EPYC).", "VASP, PBE single point with band energies (8 atoms, 500 k-points, bands at 44 k-points): 1.8 min on 16 vCPUs (AMD EPYC).", "Together these used 18 vCPU-hours."]}}